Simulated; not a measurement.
{"formula": "Ag3HfF8", "space_group": "Pm-3m", "property": "magnetic moments under pressure", "method": {"name": "r²SCAN, from cells of slightly less and more volume with the shape and atoms relaxed, at 0 K", "program": "dft", "known_error": "In our tests of r²SCAN on three strongly magnetic metals, the net moment's fall with pressure was within 12% of the measured one in two of them, but three times too small in YFe₂, and in 29 crystals whose d ln m/d ln V was 1 or more, another meta-GGA found no magnetic order in half, and typically differed by a factor of two in the rest."}, "notes": ["The values leave out spin–orbit coupling.", "The remaining notes are on the crystal's structure and ground state.", "Without a U, r²SCAN can turn an insulating oxide or halide with moments into a metal.", "r²SCAN can give a metal moments that are too large, or that the real one lacks, and can choose the wrong order."], "caution": "The crystal's structure or ground state is in some doubt; see the notes after the results.", "structure": {"cell": {"a": 5.439}, "sites": [["Ag", "3c", 0, 0.5, 0.5], ["Hf", "1a", 0, 0, 0], ["F", "8g", 0.2258, 0.2258, 0.2258]], "relaxed_in": "r²SCAN", "starting_structure": "a calculated one from the Alexandria database"}, "values": {"log_moment_slope_with_log_volume": 0.06, "hydrostatic_bulk_modulus_GPa": 92.7}, "ground_state": {"method": "r²SCAN", "program": "dft", "energy_above_hull_meV_per_atom": 63, "magnetic_order": "ferromagnetic"}, "notes_on_the_results": {"notes": ["With 2% less and more volume (steps of 0.02 in ln V), and the shape and atoms relaxed, in the same magnetic order, the pressure changes by +1.95 and −1.76 GPa, which is a bulk modulus of 92.7 GPa.", "The integral of the spin density's size, which is 0.09 μB per atom, changes by −0.12% when squeezed and by +0.13% when stretched, so d ln m/d ln V is 0.06. The net moment doesn't change.", "The remaining notes are on the crystal's structure and ground state.", "The Ag ions lie on a symmetry axis and, by a rough count from the net moment, may have their d level partly filled. Uniform strains that split it led to no clearly lower state, but no run started from a Jahn–Teller distortion that alternates from ion to ion. So r²SCAN could have missed a gap that needs such a distortion, or an order of the orbitals or charges.", "The ground state's Fermi level lies about 0.1 eV below a gap of about 3.1 eV, with 1 hole between them for every 12 atoms."]}, "run_times": {"this_property": ["r²SCAN relaxation in a fixed cell, 3 runs (12 atoms, 9×9×9 k-mesh, spin-polarised): from 11 s (1 step) to 13 s (3 steps) on 16 vCPUs (AMD EPYC), summing to 35 s."]}}